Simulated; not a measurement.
{"material": "amorphous SiO₂/largely crystalline HfO₂ with an oxide layer of 50% Be and 50% Ce", "family": "dipole layers between amorphous silica and largely crystalline hafnia", "design": {"dopant": "Be", "codopant": "Ce", "share": 50}, "added_cations_1e14_per_cm2": {"Be": 3.63, "Ce": 3.63}, "method": "Learned potentials made this structure. NEP89 quenched the two films, and PET-MAD relaxed them, and then, with every mass set to 25 u, melted the middle of the stack at 5000 K, held it at 3200 K for 4.5 ps, cooled it to 1400 K in 9 ps and then to 100 K, and relaxed it. r²SCAN at 500 eV (PAW, Γ point, dipole correction) then relaxed it for up to 12 steps, towards 0.12 eV/Å. Atoms tagged 0 stayed where the potentials put them, and those tagged 2 moved as one body. The undoped stacks' and crystalline oxides' values were calculated beforehand in the DFT code, with the same PAW files. A threshold shift is the vacuum step of a blank, which is the same stack with a layer of HfO₂, less this stack's.", "check_against_measurements": "This method missed its check: for six elements, differences between mean shifts were 0.32 V off, where 0.25 was allowed and predicting no change gives 0.44. That supports a large change's direction, and not its size. The other quantities are unchecked. No measured shift was compared for Be. No measured shift was compared for Ce.", "limits": "There is no silicon channel, gate metal or fixed charge, and the layer was put at the interface by hand. The potentials have no explicit long-range electrostatics. PET-MAD's energies favour large dipoles more than r²SCAN's do, so it probably exaggerates differences between layers. The slab's free faces can set its gap. The melt's height is fixed by an assumed volume for each oxide, which the added thickness mostly repeats.", "note": "This is one small glass. Its step scatters from glass to glass by 0.6 to 1.2 V, depending on the layer, so only the mean of many is a prediction. A state's shares are as the DFT code divides it among the atoms, and another division would give other shares.", "zero_of_the_shifts": "The blank only adds HfO₂ to HfO₂, which should shift nothing, yet its vacuum step lies 0.26 ± 0.05 V from that of the stack with no layer, for an unknown cause. So the zero of these shifts is unsure by about that much, and those from the blank were mostly more negative than the measured ones.", "threshold_shift_of_all_cells_V": {"mean": -0.338, "standard_error": 0.061, "cells": 125, "mean_from_the_stack_with_no_layer": -0.088}, "r2SCAN": {"vacuum_step_hafnia_less_silica_eV": -1.783, "slab_gap_eV": 1.727, "highest_filled_state_shares": {"Si": 0.01, "O": 0.94, "Hf": 0.04, "Ce": 0.01, "Be": 0.01}, "lowest_empty_state_shares": {"Si": 0.0, "O": 0.03, "Hf": 0.0, "Ce": 0.97, "Be": 0.0}, "threshold_shift_V": 0.387, "largest_force_left_eV_per_angstrom": 0.069, "dopants": {"Be": {"effective_coordination_number": 3.36, "oxygen_bond_angstrom": 1.593, "share_of_its_oxygens_on_Si": 0.36, "share_of_its_oxygens_on_Hf": 0.5}, "Ce": {"effective_coordination_number": 4.19, "oxygen_bond_angstrom": 2.193, "share_of_its_oxygens_on_Si": 0.63, "share_of_its_oxygens_on_Hf": 0.32}}, "Si_O_Si_bridges": 38, "oxygens_on_one_Si": 20, "O_O_bonds": 0}, "structure_from_the_learned_potentials": {"cell_angstrom": [10.5, 10.5, 29.0], "elements": "Si O O Si O O O O O O O O O O Si O O O O Si O Si O Si O O O Si O O Si O Si Si O O O O O Si O O Si Si Si Si Si O O O O O O Si Si O O O Si Si Si Si O O O O O O Si Si O O O O Hf O O Hf Hf O O Hf O O O O O Hf Hf O O Hf Hf O O Hf O O O O O Hf O O O Hf Hf Hf O O Hf O O O Hf O O O O O O O O Hf O Hf Hf Hf Hf O O O O O O O O Hf Hf Hf Hf O O O Ce O O Ce O O Ce O O Be Be Ce O O Be O O Be O O", "tags": "10011111001101001000000010101101100110010001010000011001001111001111100122122122222111111222112121112121222112121222112211221121211122121222111111111111111111111111", "positions_angstrom": [[5.6, 5.252, 10.08], [6.033, 1.217, 6.508], [3.886, 8.082, 8.824], [0.486, 8.215, 16.125], [1.41, 3.496, 15.856], [5.507, 2.952, 13.49], [10.115, 0.479, 10.148], [4.333, 5.806, 10.966], [4.447, 2.524, 8.234], [1.002, 2.716, 5.471], [1.705, 3.282, 11.798], [8.168, 3.908, 12.618], [8.086, 0.843, 8.193], [1.41, 7.753, 9.917], [3.244, 1.565, 8.764], [6.092, 9.52, 8.04], [1.312, 0.656, 12.087], [9.304, 9.105, 8.242], [6.905, 5.936, 6.236], [1.547, 9.244, 6.075], [5.449, 5.414, 8.487], [9.769, 4.477, 8.703], [0.288, 3.91, 7.603], [2.596, 6.413, 6.198], [7.211, 8.647, 12.17], [10.462, 9.365, 5.795], [7.794, 10.301, 10.394], [6.982, 0.121, 7.21], [1.637, 8.157, 15.0], [9.05, 3.199, 15.016], [2.14, 1.703, 6.086], [9.546, 1.829, 12.514], [1.54, 4.642, 12.66], [4.805, 9.402, 9.011], [7.857, 9.764, 6.142], [8.96, 3.353, 9.528], [1.299, 6.05, 11.898], [8.753, 5.523, 8.013], [1.642, 5.239, 5.6], [2.375, 1.826, 11.762], [5.622, 3.816, 6.335], [9.032, 7.354, 6.179], [8.516, 5.862, 6.449], [8.818, 8.284, 12.327], [4.952, 2.414, 6.684], [10.249, 0.483, 11.804], [9.152, 8.893, 6.607], [4.192, 6.049, 6.178], [2.104, 0.169, 5.534], [2.278, 7.878, 5.493], [9.487, 4.816, 5.588], [2.883, 1.799, 10.257], [9.606, 7.501, 11.124], [5.515, 5.344, 6.851], [2.284, 7.912, 8.575], [5.279, 9.263, 10.571], [2.138, 6.531, 7.753], [2.01, 1.713, 7.722], [8.885, 10.351, 9.243], [0.438, 6.677, 10.672], [9.405, 3.246, 13.43], [5.172, 1.447, 13.049], [3.814, 0.082, 8.602], [1.738, 9.137, 7.678], [0.089, 5.407, 9.753], [9.639, 9.685, 12.528], [6.72, 6.242, 10.755], [5.434, 0.299, 14.147], [5.349, 9.372, 14.848], [0.465, 4.179, 6.013], [3.65, 2.209, 5.736], [5.952, 3.698, 10.376], [7.244, 10.05, 23.463], [1.996, 3.039, 23.48], [2.459, 8.048, 19.364], [1.997, 10.044, 23.468], [4.44, 6.536, 23.529], [3.293, 7.711, 15.968], [5.869, 3.039, 21.989], [9.684, 3.043, 23.526], [7.244, 3.046, 23.456], [0.624, 10.044, 21.996], [9.686, 6.546, 23.52], [6.765, 8.719, 15.171], [9.443, 8.256, 18.353], [1.177, 5.033, 17.735], [5.473, 4.963, 18.229], [4.911, 9.958, 18.15], [7.186, 4.977, 19.297], [1.996, 6.546, 23.479], [4.44, 3.034, 23.524], [0.626, 3.045, 22.005], [2.133, 4.665, 19.494], [3.742, 1.173, 17.941], [10.009, 4.794, 21.711], [7.692, 8.31, 19.471], [2.033, 8.292, 21.517], [8.657, 10.1, 19.774], [6.104, 10.056, 19.9], [3.391, 9.834, 19.525], [7.281, 8.293, 21.512], [9.992, 6.31, 18.242], [10.007, 8.295, 21.705], [0.854, 6.542, 19.827], [2.035, 4.796, 21.524], [8.539, 8.294, 23.094], [3.288, 1.286, 23.102], [7.422, 1.155, 19.386], [3.445, 3.19, 19.289], [7.282, 4.802, 21.507], [2.266, 1.243, 19.33], [4.439, 10.036, 23.527], [6.074, 6.73, 19.827], [9.685, 10.044, 23.519], [8.535, 1.294, 23.09], [7.279, 1.295, 21.505], [3.419, 6.246, 19.628], [1.576, 8.048, 17.478], [10.008, 1.297, 21.706], [4.753, 1.287, 21.705], [0.916, 10.028, 19.794], [8.948, 1.472, 18.078], [4.758, 4.79, 21.714], [3.288, 8.286, 23.102], [6.483, 3.028, 19.719], [4.961, 2.858, 17.951], [8.536, 4.794, 23.094], [10.084, 10.242, 18.249], [5.87, 10.04, 21.994], [0.926, 3.015, 19.875], [6.186, 1.18, 17.825], [4.403, 9.553, 16.179], [2.032, 1.299, 21.517], [4.756, 8.288, 21.711], [8.84, 4.56, 18.03], [7.246, 6.545, 23.473], [6.145, 0.98, 11.825], [0.627, 6.545, 22.002], [5.875, 6.54, 21.999], [3.291, 4.787, 23.107], [4.562, 4.406, 14.493], [10.144, 6.807, 16.191], [8.551, 6.437, 19.701], [4.677, 3.346, 16.123], [5.426, 7.234, 12.118], [10.242, 9.614, 16.302], [4.16, 7.816, 17.989], [7.588, 2.588, 10.941], [3.588, 1.474, 12.735], [3.224, 5.73, 15.97], [8.125, 5.822, 14.862], [8.872, 7.263, 13.591], [1.017, 1.198, 17.782], [7.05, 8.087, 16.512], [2.008, 4.816, 16.354], [10.327, 2.962, 16.965], [4.406, 8.19, 14.15], [2.882, 4.756, 13.524], [4.808, 6.399, 18.82], [7.457, 6.591, 16.596], [5.968, 5.762, 14.017], [6.577, 9.943, 11.24], [0.132, 4.318, 13.421], [6.713, 8.83, 17.796]]}, "structure_after_r2SCAN": {"cell_angstrom": [10.5, 10.5, 29.0], "elements": "Si O O Si O O O O O O O O O O Si O O O O Si O Si O Si O O O Si O O Si O Si Si O O O O O Si O O Si Si Si Si Si O O O O O O Si Si O O O Si Si Si Si O O O O O O Si Si O O O O Hf O O Hf Hf O O Hf O O O O O Hf Hf O O Hf Hf O O Hf O O O O O Hf O O O Hf Hf Hf O O Hf O O O Hf O O O O O O O O Hf O Hf Hf Hf Hf O O O O O O O O Hf Hf Hf Hf O O O Ce O O Ce O O Ce O O Be Be Ce O O Be O O Be O O", "tags": "10011111001101001000000010101101100110010001010000011001001111001111100122122122222111111222112121112121222112121222112211221121211122121222111111111111111111111111", "positions_angstrom": [[5.608, 5.243, 10.072], [6.033, 1.217, 6.508], [3.886, 8.082, 8.824], [0.533, 8.115, 16.097], [1.498, 3.405, 15.843], [5.559, 2.917, 13.484], [10.129, 0.485, 10.137], [4.345, 5.793, 10.964], [4.447, 2.524, 8.234], [1.002, 2.716, 5.471], [1.713, 3.271, 11.802], [8.226, 3.929, 12.7], [8.086, 0.843, 8.193], [1.428, 7.742, 9.933], [3.244, 1.565, 8.764], [6.092, 9.52, 8.04], [1.338, 0.642, 12.079], [9.304, 9.105, 8.242], [6.905, 5.936, 6.236], [1.547, 9.244, 6.075], [5.449, 5.414, 8.487], [9.769, 4.477, 8.703], [0.288, 3.91, 7.603], [2.596, 6.413, 6.198], [7.234, 8.646, 12.168], [10.462, 9.365, 5.795], [7.818, 10.29, 10.395], [6.982, 0.121, 7.21], [1.689, 8.059, 14.977], [9.116, 3.095, 15.046], [2.14, 1.703, 6.086], [9.576, 1.829, 12.502], [1.57, 4.629, 12.671], [4.805, 9.402, 9.011], [7.857, 9.764, 6.142], [8.962, 3.349, 9.54], [1.284, 6.032, 11.919], [8.753, 5.523, 8.013], [1.642, 5.239, 5.6], [2.396, 1.82, 11.763], [5.622, 3.816, 6.335], [9.032, 7.354, 6.179], [8.516, 5.862, 6.449], [8.842, 8.287, 12.32], [4.952, 2.414, 6.684], [10.275, 0.481, 11.786], [9.152, 8.893, 6.607], [4.192, 6.049, 6.178], [2.104, 0.169, 5.534], [2.278, 7.878, 5.493], [9.487, 4.816, 5.588], [2.909, 1.799, 10.263], [9.614, 7.494, 11.119], [5.515, 5.344, 6.851], [2.284, 7.912, 8.575], [5.294, 9.263, 10.57], [2.138, 6.531, 7.753], [2.01, 1.713, 7.722], [8.893, 10.355, 9.234], [0.448, 6.665, 10.675], [9.463, 3.21, 13.468], [5.193, 1.419, 13.048], [3.814, 0.082, 8.602], [1.738, 9.137, 7.678], [0.095, 5.398, 9.756], [9.662, 9.688, 12.516], [6.729, 6.229, 10.752], [5.44, 0.243, 14.125], [5.382, 9.318, 14.834], [0.465, 4.179, 6.013], [3.65, 2.209, 5.736], [5.969, 3.694, 10.385], [7.29, 9.954, 23.445], [2.042, 2.943, 23.462], [2.497, 7.961, 19.358], [2.042, 9.947, 23.45], [4.485, 6.44, 23.511], [3.337, 7.634, 15.964], [5.914, 2.943, 21.971], [9.729, 2.947, 23.508], [7.289, 2.95, 23.438], [0.669, 9.948, 21.978], [9.731, 6.45, 23.502], [6.8, 8.672, 15.159], [9.49, 8.155, 18.34], [1.225, 4.943, 17.714], [5.515, 4.876, 18.22], [4.957, 9.868, 18.146], [7.234, 4.885, 19.273], [2.041, 6.45, 23.461], [4.485, 2.938, 23.506], [0.671, 2.949, 21.987], [2.183, 4.576, 19.482], [3.798, 1.086, 17.935], [10.054, 4.698, 21.693], [7.734, 8.217, 19.455], [2.078, 8.195, 21.499], [8.706, 10.006, 19.745], [6.153, 9.97, 19.882], [3.433, 9.744, 19.516], [7.326, 8.197, 21.494], [10.029, 6.219, 18.227], [10.052, 8.199, 21.687], [0.893, 6.448, 19.809], [2.081, 4.7, 21.506], [8.584, 8.198, 23.076], [3.334, 1.19, 23.084], [7.478, 1.065, 19.36], [3.488, 3.106, 19.258], [7.328, 4.705, 21.49], [2.317, 1.151, 19.312], [4.484, 9.94, 23.509], [6.112, 6.643, 19.808], [9.731, 9.948, 23.502], [8.581, 1.198, 23.073], [7.324, 1.198, 21.487], [3.464, 6.153, 19.617], [1.62, 7.958, 17.451], [10.053, 1.201, 21.689], [4.798, 1.191, 21.687], [0.962, 9.922, 19.772], [9.006, 1.382, 18.056], [4.803, 4.694, 21.696], [3.333, 8.19, 23.084], [6.534, 2.935, 19.69], [5.02, 2.762, 17.934], [8.581, 4.698, 23.076], [10.132, 10.143, 18.226], [5.915, 9.944, 21.976], [0.967, 2.924, 19.848], [6.242, 1.081, 17.802], [4.445, 9.482, 16.169], [2.078, 1.203, 21.499], [4.801, 8.192, 21.693], [8.89, 4.461, 18.018], [7.291, 6.449, 23.455], [6.16, 0.967, 11.814], [0.672, 6.448, 21.984], [5.92, 6.444, 21.981], [3.336, 4.691, 23.089], [4.599, 4.368, 14.501], [10.192, 6.705, 16.164], [8.588, 6.345, 19.684], [4.758, 3.27, 16.104], [5.429, 7.254, 12.084], [10.27, 9.504, 16.28], [4.193, 7.733, 17.979], [7.604, 2.616, 10.998], [3.607, 1.473, 12.741], [3.281, 5.648, 15.962], [8.161, 5.791, 14.813], [8.919, 7.284, 13.595], [1.073, 1.093, 17.765], [7.109, 8.028, 16.488], [2.061, 4.735, 16.351], [10.394, 2.867, 16.964], [4.448, 8.134, 14.129], [2.937, 4.74, 13.5], [4.85, 6.312, 18.813], [7.535, 6.532, 16.58], [6.016, 5.716, 14.042], [6.598, 9.938, 11.23], [0.186, 4.287, 13.476], [6.758, 8.739, 17.782]]}, "run_times": ["melt and quench of 2 cells with the learned potential PET-MAD, 64 runs (164 atoms): 2,115 to 5,025 s each on 4 vCPUs (AMD EPYC, Intel Xeon).", "r²SCAN relaxation, 128 runs (164 atoms): 393 to 2,494 s each on 16 vCPUs (AMD EPYC, Intel Xeon).", "HSE06 single point, 4 runs (164 atoms): 397 to 763 s each on 16 vCPUs (AMD EPYC)."]}